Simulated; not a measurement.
{"formula": "Ta3MnRu4", "space_group": "Pmmm", "property": "magnetic ground state among collinear orders", "method": {"name": "r²SCAN", "program": "dft", "known_error": "On metals of V to Ni other than oxides and halides in our tests, it told rightly whether a magnet has a net moment or is an antiferromagnet in 82 of 96, made strong magnets' net moments 14% too large on average, and gave moments to 13 of 22 that have no magnetic order. Its competing phases and elements may have used any of our builds. Put on one zero, their energies agreed within 0.13 meV per atom in nine of ten, but about one magnetic run in fifty ended in another state."}, "notes": ["The moments are spins alone, and a site's is that within a sphere whose radius is about 0.4 of its atom's shortest bond.", "A label such as Ta2 counts that element's sites, in the structure's order.", "The values with spin–orbit coupling rest on a further run, with no atom moved and the spins started along c. All the others leave it out.", "The polarisation is averaged over about 0.1 eV.", "Moments that are too large can reverse the polarisation's sign, as they do in iron.", "In our tests r²SCAN made most magnetic metals' net moments too large, a few by over half. A weak moment can be several times too large, and even a large one may not be real."], "caution": "Some of these results are doubtful; see the notes after them.", "values": {"magnetic_order": "ferrimagnetic", "kind_of_order_is_decided_in_this_method": false, "net_moment_μB_per_formula_unit": 0.16, "magnetisation_T": 0.015, "site_moments_μB": {"Ta2": [0.08, -0.08], "Mn": [3.95, -3.95], "Ru1": 0.16, "Ru2": [0.41, -0.41], "Ru3": [0.31, -0.31]}, "spin_polarisation_at_fermi_level_percent": 12, "with_spin_orbit": {"sizes_of_spin_moments_μB": {"Mn": 3.95, "Ru": {"from": 0.0, "to": 0.41}}}, "without_it_on_the_same_k_points": {"sizes_of_spin_moments_μB": {"Mn": 3.95, "Ru": {"from": 0.0, "to": 0.41}}}, "list_of_orders": [{"order": "the ground state's order (spins opposed in none of the Mn–Mn pairs at 3.19 Å, none at 4.39 Å and all at 8.75 Å)", "energy_meV_per_magnetic_atom": -5.1}, {"order": "spins opposed in none of the Mn–Mn pairs at 3.19 Å, none at 4.39 Å and half at 8.75 Å", "energy_meV_per_magnetic_atom": -3.1}, {"order": "parallel spins", "energy_meV_per_magnetic_atom": 0}, {"order": "spins opposed in none of the Mn–Mn pairs at 3.19 Å, half at 4.39 Å and all at 8.75 Å", "energy_meV_per_magnetic_atom": 12.4}, {"order": "spins opposed in all of the Mn–Mn pairs at 3.19 Å, all at 4.39 Å and all at 8.75 Å", "energy_meV_per_magnetic_atom": 51}]}, "structure": {"cell": {"a": 3.196, "b": 4.386, "c": 8.735}, "sites": [["Ta", "1a", 0, 0, 0], ["Ta", "2r", 0, 0.5, 0.2614], ["Mn", "1c", 0, 0, 0.5], ["Ru", "1f", 0.5, 0.5, 0], ["Ru", "1h", 0.5, 0.5, 0.5], ["Ru", "2s", 0.5, 0, 0.2455]], "relaxed_in": "r²SCAN", "starting_structure": "a calculated one from the Alexandria database"}, "ground_state": {"method": "r²SCAN", "program": "dft", "energy_above_hull_meV_per_atom": 5}, "notes_on_the_results": {"notes": ["Another order lies about as low in the rougher runs, and the net moment is small, so the kind of order isn't decided.", "By their coarse meshes of k-points, the list's energies can be several meV off.", "Spins are parallel out to 7.75 Å, and opposed in all of the Mn–Mn pairs at 8.73 Å and in none at 8.77 Å.", "This is the lowest state found from 13 collinear starts. The list's distances and energies, per Mn, are from rougher runs with fewer k-points, on the structure relaxed from parallel spins. With the two compared states relaxed and with the full k-points, this state lies 8.8 meV per Mn below parallel spins. The list leaves out further states, from +34 up."]}}